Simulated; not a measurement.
{"formula": "TlGaI4", "space_group": "P2_1/c", "property": "relaxed structure and formation energy", "method": {"name": "r²SCAN+rVV10", "program": "our DFT code"}, "notes": ["A learned potential took the relaxation's first steps, and DFT finished it. No distortion of lower symmetry was looked for, except any that an order of spins or orbitals brings, so the crystal may be unstable against one.", "The values with spin–orbit coupling rest on a further run, with no atom moved. All the others leave it out. In our tests on six compounds, our DFT code and VASP differed by 0.01 eV per atom on average in the coupling's effect on the formation energy.", "The hull is built from a list of measured and predicted phases of these elements, in the same method. Most of those were relaxed by a learned potential and then loosely by DFT, which in a few left the potential's cell as it was.", "Without spin–orbit coupling, which lowers free atoms of Tl, Pb, Bi and Po, the cohesive energy is too high.", "A label such as I1 counts that element's sites, in the structure's order.", "The formation energy is relative to hcp Tl, α-Ga and solid I₂.", "Without spin–orbit coupling, the gap in r²SCAN+rVV10 of a halide of Tl or Pb is typically about 10% too narrow.", "With spin–orbit coupling a gap in r²SCAN+rVV10 is usually too narrow, so it needn't be nearer the real one than the gap without."], "caution": "Some of these results are doubtful; see the notes after them.", "structure": {"cell": {"a": 7.943, "b": 7.779, "c": 15.937, "beta": 96.55}, "sites": [["Tl", "4e", 0.2416, 0.009, 0.1402], ["Ga", "4e", 0.2575, 0.14, 0.8608], ["I", "4e", 0.0786, 0.2311, 0.4696], ["I", "4e", 0.073, 0.1023, 0.7189], ["I", "4e", 0.3621, 0.657, 0.4131], ["I", "4e", 0.4953, 0.1462, 0.3389]], "relaxed_in": "r²SCAN+rVV10", "before_relaxation": {"source": "a calculated one from the Materials Project", "space_group": "P2_1/c", "cell": {"a": 8.158, "b": 8.004, "c": 16.184, "beta": 95.54}, "sites": [["Tl", "4e", 0.243, 0.0057, 0.1382], ["Ga", "4e", 0.2561, 0.142, 0.8606], ["I", "4e", 0.0768, 0.2372, 0.4687], ["I", "4e", 0.0783, 0.1093, 0.7215], ["I", "4e", 0.3606, 0.6467, 0.411], ["I", "4e", 0.4893, 0.1517, 0.3394]]}}, "values": {"formation_energy_eV_per_atom": -0.649, "energy_above_hull_meV_per_atom": 0, "cohesive_energy_eV_per_atom": 2.52, "band_gap_eV": 2.82, "gap_is_direct": false, "least_direct_gap_eV": 2.87, "density_g_per_cm3": 5.31, "volume_Å3_per_atom": 40.76, "magnetic_order": "none", "formation_energy_with_spin_orbit_eV_per_atom": -0.61, "band_gap_with_spin_orbit_eV": 2.61, "least_direct_gap_with_spin_orbit_eV": 2.71, "dimensions_of_bonding": 3, "is_polar": false, "nearest_neighbours_Å": {"Ga–I": 2.56, "Tl–I": 3.5}, "neighbours": {"Tl": "8 I at 3.50 to 4.06 Å", "Ga": "4 I (1 at 2.56 and 3 at 2.57 Å) [GaI₄ tetrahedron, angles 108 to 114°]", "I1": "1 Ga at 2.57 Å and 2 Tl at 3.51 and 3.63 Å", "I2": "1 Ga at 2.57 Å and 2 Tl at 3.59 and 3.65 Å", "I3": "1 Ga at 2.56 Å and 2 Tl at 3.54 and 4.06 Å", "I4": "1 Ga at 2.57 Å and 2 Tl at 3.50 and 3.71 Å"}, "lowest_mixture_of_other_formulas": [{"formula": "GaI3", "space_group": "P2_1/c", "share_of_atoms": 0.667, "formation_energy_eV_per_atom": -0.543, "structure_is_from": "the Materials Project"}, {"formula": "TlI", "space_group": "Cmcm", "share_of_atoms": 0.333, "formation_energy_eV_per_atom": -0.724, "structure_is_from": "the Materials Project"}], "energy_above_that_mixture_meV_per_atom": -46}, "notes_on_the_results": {"notes": ["Through its 8 I, Tl shares edges with 2 Tl and 4 Ga, and corners with 4 Tl. Through its 4 I, Ga shares edges with 4 Tl.", "Learned potentials relaxed some other structures of this formula and put them higher, and DFT didn't calculate them, so one may still be lower.", "No moments survive from a start with parallel spins.", "The band gap is indirect, from Γ to a point near k = (0.31, 0.04, −0.03). At their nearest, the two edges' k-points lie 0.24 Å⁻¹ apart. The least direct gap lies at a point near k = (0.37, 0, −0.06). Here k is in the reciprocal axes of the conventional cell.", "Its band edges weren't searched for again with spin–orbit coupling, so its gap with that may be too wide."], "on_the_method": {"known_error": "On compounds with a large volume per atom in our tests, it missed measured formation enthalpies by 0.06 eV per atom and volumes by 1.7% on average. Its competing phases and elements may have used any of our builds. Put on one zero, their energies agreed within 0.13 meV per atom in nine of ten, but about one magnetic run in fifty ended in another state."}}, "run_times": {"relaxation_and_ground_state": ["The learned potential PET-MAD, first guess at the structure, which DFT may not use (24 atoms): 13 s on 4 vCPUs (Intel Xeon).", "Our DFT code, r²SCAN+rVV10 single point, 2 runs (24 atoms): 14 s (8 k-points) and 46 s (12 k-points, spin-polarised) on 4 vCPUs.", "Our DFT code, r²SCAN+rVV10 relaxation (24 atoms, 12 k-points, 7 steps): 73 s on 4 vCPUs (Intel Xeon Platinum 8375C).", "Our DFT code, r²SCAN+rVV10 relaxation (24 atoms, 40 k-points, 2 steps): 17 s on 16 vCPUs (AMD EPYC).", "Our DFT code, r²SCAN+rVV10 single point with band energies, 3 runs (24 atoms, 12 k-points): from 55 s (bands at 15 k-points) to 2.6 min (bands at 41 k-points) on 4 vCPUs, summing to 4.8 min.", "Our DFT code, r²SCAN+rVV10 single point with band energies (24 atoms, 12 k-points, bands at 37 k-points): 39 s on 16 vCPUs (AMD EPYC).", "Our DFT code, r²SCAN+rVV10+SOC single point with band energies (24 atoms, 8 k-points, bands at 15 k-points): 4 s on one H100 GPU.", "Together these used 44 vCPU-minutes and 4 s of an H100."]}}